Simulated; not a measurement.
{"formula": "Zn2FeTaO6", "space_group": "P2_1/m", "property": "electric field gradients and quadrupole couplings", "method": {"name": "r²SCAN+U (U = 2.5 eV on Fe)", "program": "dft", "known_error": "In our tests on 74 crystals, none a known magnet or with a U, 83 quadrupole couplings lay typically 10% from the measured ones, but small ones can be far off, and in four salts with nearly degenerate d orbitals Fe's Mössbauer splittings were mostly 1.6 to 3 times too large."}, "notes": ["The gradients are for atoms at rest. Vzz is the tensor's principal value of largest size. A coupling is the size of eQVzz/h, for the isotope's tabulated quadrupole moment Q (Stone, IAEA, INDC(NDS)-0833, 2021). A site's number counts its element's sites in the structure's order.", "Spin–orbit coupling is left out, which can move the gradients at and beside Ta. In our tests it moved some heavy elements' by next to nothing, and Bi's in Bi₂Se₃ by over half.", "The gradients are those of the magnetic state, whose order, uneven filling of the orbitals or slight distortion can give a site a gradient or an asymmetry that the structure's symmetry forbids. Where it makes a site's atoms differ, the largest is given. An NQR line leaves out the hyperfine field of that order, which would split it.", "The remaining notes are on the crystal's structure and ground state.", "In our tests on oxides, the gap in r²SCAN with a U missed measured ones by 0.5 eV on average, and was about as often too wide as too narrow.", "r²SCAN+U can choose the wrong magnetic order, or give one to a crystal that really has none."], "caution": "Some of these results are doubtful; see the notes after them.", "structure": {"cell": {"a": 5.191, "b": 7.609, "c": 5.28, "beta": 90.75}, "sites": [["Zn", "2e", 0.0044, 0.25, 0.4523], ["Zn", "2e", 0.516, 0.25, 0.9819], ["Fe", "2a", 0, 0, 0], ["Ta", "2d", 0.5, 0, 0.5], ["O", "2e", 0.6239, 0.25, 0.5659], ["O", "2e", 0.8852, 0.25, 0.0786], ["O", "4f", 0.1793, 0.0656, 0.6719], ["O", "4f", 0.3337, 0.0646, 0.1788]], "relaxed_in": "r²SCAN+U (U = 2.5 eV on Fe)", "starting_structure": "a calculated one from the Alexandria database"}, "values": {"sites": {"Zn1": {"Vzz_1e21_V_per_m2": -5.9, "asymmetry": 0.51, "Vzz_axis": "at 44° to its shortest bond (to O)", "isotope": "67Zn", "quadrupole_coupling_size_MHz": 17.4, "highest_NQR_line_MHz": 4.99}, "Zn2": {"Vzz_1e21_V_per_m2": -5.25, "asymmetry": 0.92, "Vzz_axis": "at 33° to its shortest bond (to O)", "isotope": "67Zn", "quadrupole_coupling_size_MHz": 15.5, "highest_NQR_line_MHz": 4.15}, "Fe": {"Vzz_1e21_V_per_m2": 2.7, "asymmetry": 0.63}, "Ta": {"Vzz_1e21_V_per_m2": 30.6, "asymmetry": 0.2, "isotope": "181Ta", "quadrupole_coupling_size_MHz": 2346, "highest_NQR_line_MHz": 501}, "O1": {"Vzz_1e21_V_per_m2": -2.18, "asymmetry": 0.04, "isotope": "17O", "quadrupole_coupling_size_MHz": 1.35, "highest_NQR_line_MHz": 0.405}, "O2": {"Vzz_1e21_V_per_m2": -3.86, "asymmetry": 0.35, "isotope": "17O", "quadrupole_coupling_size_MHz": 2.39, "highest_NQR_line_MHz": 0.701}, "O3": {"Vzz_1e21_V_per_m2": 2.59, "asymmetry": 0.87, "isotope": "17O", "quadrupole_coupling_size_MHz": 1.6, "highest_NQR_line_MHz": 0.432}, "O4": {"Vzz_1e21_V_per_m2": 3.32, "asymmetry": 0.78, "isotope": "17O", "quadrupole_coupling_size_MHz": 2.05, "highest_NQR_line_MHz": 0.563}}}, "ground_state": {"method": "r²SCAN+U", "program": "dft", "energy_above_hull_meV_per_atom": 85, "magnetic_order": "antiferromagnetic"}, "notes_on_the_results": {"notes": ["Where the asymmetry is near 1, Vzz's sign and axis say little."]}, "run_times": {"this_property": ["r²SCAN+U single point with electric field gradients (40 atoms, 96 k-points, spin-polarised): 38 s on 16 vCPUs (AMD EPYC)."]}}